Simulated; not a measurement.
{"formula": "Li5Rh3O8", "space_group": "P-1", "property": "band gap", "method": {"name": "HSE06, without phonons or spin–orbit coupling", "program": "dft", "known_error": "In our one test on a magnet of a 4d or 5d metal HSE06's gap was about 2 eV wider than the measured one, and in 44 magnetic insulators of 3d metals it missed by 0.7 eV on average."}, "notes": ["The least direct gap is taken within one spin.", "An atomic sphere holds only a third to three quarters of a 4d or 5d ion's spin.", "Coordinates of k are in the reciprocal axes of the conventional cell.", "The remaining notes are on the crystal's structure and ground state.", "r²SCAN can choose the wrong magnetic order, or give one to a crystal that really has none."], "caution": "Some of these results are doubtful; see the notes after them.", "values": {"band_gap_eV": 0.27, "gap_type": "indirect", "valence_top_at": "zone-boundary point k = (0, 0.5, −0.5)", "conduction_bottom_at": "Γ", "least_direct_gap_eV": 0.56, "least_direct_gap_at": "zone-boundary point k = (0, 0.5, −0.5)", "sizes_of_the_largest_moments_within_atomic_spheres_μB": {"Rh": 0.52, "O": 0.1}}, "structure": {"cell": {"a": 5.047, "b": 5.116, "c": 5.984, "alpha": 89.84, "beta": 72.53, "gamma": 80.18}, "sites": [["Li", "1a", 0, 0, 0], ["Li", "2i", 0.4957, 0.2388, 0.8826], ["Li", "2i", 0.4962, 0.76, 0.6326], ["Rh", "1b", 0, 0, 0.5], ["Rh", "2i", 0.0003, 0.5002, 0.2452], ["O", "2i", 0.2307, 0.1342, 0.6802], ["O", "2i", 0.2354, 0.607, 0.9399], ["O", "2i", 0.2341, 0.1325, 0.2016], ["O", "2i", 0.2324, 0.6248, 0.4415]], "relaxed_in": "r²SCAN", "starting_structure": "a guess, made by putting other elements into another crystal's structure, and relaxing or resizing it with learned potentials"}, "ground_state": {"method": "r²SCAN", "program": "dft", "energy_above_hull_meV_per_atom": 0, "band_gap_eV": 0.09, "magnetic_order": "ferromagnetic"}, "notes_on_the_results": {"notes": ["Both edges belong to the minority spin.", "HSE06 can hold up moments and open a false gap in a compound of a 4d or 5d metal that is really a metal, as many ruthenates and molybdates are.", "The remaining notes are on the crystal's structure and ground state.", "The ground state leaves out spin–orbit coupling, which is strong on Rh, and can change or remove the moments, and with them the order and any gap."]}, "run_times": {"this_property": ["HSE06 single point with band energies, 3 runs (16 atoms, 48 k-points, spin-polarised): from 61 s (bands at 9 k-points) to 65 s (bands at 7 k-points) on 16 vCPUs (Intel Xeon), summing to 3.1 min.", "PBEsol+U single point, 7 runs (16 atoms, 18 k-points, spin-polarised): 6 to 16 s each on 4 vCPUs, summing to 67 s.", "PBEsol+U search for the lowest filling of the orbitals (16 atoms, 18 k-points, spin-polarised, light settings): 34 s on 4 vCPUs (AMD EPYC).", "Together these used 57 vCPU-minutes."]}}